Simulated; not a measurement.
{"property": "adsorption energy", "adsorbate": "imidazole", "adsorbate_name": "imidazole", "adsorbate_formula": "C3H4N2", "surface": "W(110), with half a layer of O in threefold hollows (2×1)", "series": ["Adsorption of aromatic rings on W(110), with half a layer of O in threefold hollows (2×1), changing the ring", "Adsorption of imidazole on metals with adsorbed O, changing the metal, with its usual cover of O"], "definition": "The energy of the slab with one adsorbate, less those of the relaxed clean slab and the free adsorbate, so that a negative one means binding. It has no zero-point, thermal or spin–orbit term.", "method": "Plane-wave PAW DFT, with a dipole correction and Gaussian smearing of 0.2 eV, extrapolated to none. r²SCAN+rVV10 relaxed the slabs at a cutoff of 570 eV with a Γ-centred 3×3 mesh. rev-vdW-DF2 and vdW-DF2 each relaxed the lowest structure and its references again, with no search of its own (so a looser form may be lower in it) and with the slab scaled to its own lattice, at 510 eV (570 for vdW-DF2). The free adsorbate is in a box, at Γ with 0.01 eV of smearing, relaxed from a conformer that the learned potential OrbMol chose. The DFT code's cutoffs are the middle of a smooth edge, and its single points have its search for lower electronic states. The slab's runs have no spin.", "slab": "The slab was cut from the bulk crystal, with 4 atomic layers. The lowest 2 are held at the bulk's places. Its cell has 64 W and 8 O, and one adsorbate on one side, which is 0.88 per nm².", "search": "The learned potential PET-MAD with D3 and another learned potential proposed poses from 240 starts and 48 further moves. DFT took a few steps in 13 trials, and went on to relax 6. The search was for the whole molecule, and didn't look for its reactions, whose products may lie much lower. Starts were put in contact, so a barrier may lie between the gas and a structure here.", "known_errors": "This sort of face wasn't checked against measurements. On others r²SCAN+rVV10 mostly bound small adsorbates too strongly, with mean errors of 23% for atoms, radicals and CO on bare metals, 31% for other molecules there and 41% on bare conducting compounds. Against the RPA on its own structures, on Cu, Ru, Mo and TiN, r²SCAN+rVV10 bound molecules more strongly by 0.42 eV on average (44%, in 38 cases), and atoms and radicals by 0.45 eV (12%, in 17). rev-vdW-DF2 did so by 21% and 13%. In 70 random cases, two searches that were at least as thorough as this one differed by over 0.05 eV in five (by up to 1.2 eV, or about 50%), and in a sixth only one of them found a minimum with the molecule whole. So a lower structure is missed in a few per cent or more. In 25 cases, 1.3 to 2 times the area moved the energy by 0.02 eV on average (1%), and 0.19 at most. On ten metallic faces two more held layers moved CO's and O's energies by 0.06 eV on average (2%), and by 0.13 at most.", "adsorption_energy_eV": {"r²SCAN+rVV10": -1.44, "rev-vdW-DF2": -1.3, "vdW-DF2": -1.05}, "agreement": "The 3 functionals agree on the sign. They span 0.39 eV, or 27% of r²SCAN+rVV10's value.", "lower_product_from_another_start": {"about": "So in r²SCAN+rVV10 the whole adsorbate is at best metastable. The barrier to this wasn't calculated and may be high, and other products may lie lower.", "binding": "It is split into C3H3N2 (bonded to the surface's W) and H (bonded to the surface's W). Within the adsorbate 1 C–H bond opened.", "energy_from_the_same_zero_eV": {"r²SCAN+rVV10": -2.46, "rev-vdW-DF2": -2.19, "vdW-DF2": -1.35}}, "log10_of_the_desorption_rate_per_s": {"about": "Only an estimate, which takes the binding energy for the barrier. Its prefactor of 1e16 per second is assumed, and could be off by two or three powers of ten. Each 0.1 eV of error in the energy is about another, and r²SCAN+rVV10 mostly binds too strongly, so the true rate is probably higher, and may lie outside the range. A reaction may come first.", "150 °C": {"r²SCAN+rVV10": -1, "range_over_the_functionals": [-1, 3]}, "300 °C": {"r²SCAN+rVV10": 3, "range_over_the_functionals": [3, 7]}}, "in_r²SCAN+rVV10": {"geometry": {"about": "A bond here is a distance within 0.4 Å of the sum of two covalent radii, or 0.3 Å with H.", "binding": "1 of its N is bonded to 1 W of the surface.", "bonds_to_the_surface": {"adsorbate N (which had bonds to 2 C) to surface W (which had 1 O among its neighbours)": {"ang": [2.25], "bond_index_ICOBI": [0.38]}}, "height_of_its_lowest_N_over_the_outermost_O_ang": 1.15, "its_most_changed_bonds_free_and_adsorbed_ang": {"C–N": [[1.361, 1.342], [1.311, 1.326], [1.372, 1.385], [1.374, 1.376]]}, "angles_free_and_adsorbed_deg": {"at its bonded N": [[105.4], [106.5]]}, "largest_move_in_the_slab_but_for_H_ang": {"W": 0.18}, "shortest_distance_to_its_periodic_images_ang": 7.64}, "parts_of_the_energy_eV": {"straining_the_slab": 0.29, "straining_the_adsorbate": 0.05, "joining_the_two_in_those_shapes": -1.78}, "rVV10's_term_within_the_whole_eV": -0.4, "bader_charges_e": {"net_on_the_adsorbate's_atoms": 0.11, "at_its_closest_bonds_before_and_after": {"adsorbate N (which had bonds to 2 C)": [-1.19, -1.3], "surface W (which had 1 O among its neighbours)": [0.38, 0.62]}}, "dipole_of_the_free_adsorbate_debye": 3.76, "work_function_clean_and_covered_eV": [5.13, 3.32], "d_band_centre_of_the_clean_site_from_the_fermi_level_eV": {"W": -0.18}, "other_relaxed_structures": [{"binding": "1 of its N is bonded to 1 W of the surface.", "closest_bonds": ["adsorbate N (which had bonds to 2 C) to surface W (which had 1 O among its neighbours), 2.26 Å"], "energy_from_the_same_zero_eV": -1.4}, {"binding": "Its C is near enough to the surface's W for a long or partial bond.", "closest_bonds": ["adsorbate C (which had bonds to 1 C, 1 H and 1 N) to surface W (which had 1 O among its neighbours), 2.96 Å"], "energy_from_the_same_zero_eV": -0.85}], "structure": {"about": "In Å, from the slab's nearest atom, with z along the outward normal.", "cell_ang": [[10.951, 0.0, 0.0], [-3.65, 10.325, 0.0], [0.0, 0.0, 29.0]], "adsorbate": ["C -0.52 1.03 3.02", "C -0.88 0.65 4.27", "N -1.12 -0.71 4.20", "C -0.91 -1.11 2.93", "N -0.55 -0.08 2.18", "H -0.21 2.00 2.66", "H -0.98 1.20 5.19", "H -1.41 -1.31 4.95", "H -1.03 -2.13 2.60"], "nearest_atoms_of_the_slab": ["W 0.00 0.00 0.00", "O 0.56 3.46 1.02", "O 1.58 0.95 1.06", "O -3.11 -1.72 1.03", "W -1.71 -2.65 -0.15", "O -2.19 -4.29 1.03", "W -0.88 2.65 -0.20", "W -2.63 -0.06 -0.14", "W 0.93 -2.53 -0.18", "O 2.36 -1.71 1.04", "W 1.97 2.54 -0.14", "O -4.01 0.87 1.02"]}}, "as_the_other_functionals_relaxed_it": {"rev-vdW-DF2": {"lattice_longer_by_percent": 0.3, "bond_from_its_N_to_W_ang": 2.25}, "vdW-DF2": {"lattice_longer_by_percent": 2.7, "bond_from_its_N_to_W_ang": 2.35}}, "orbital_levels_from_the_vacuum_eV": {"about": "An empty level within 1.2 eV of the vacuum is left out.", "r²SCAN+rVV10": {"free_adsorbate": {"highest_filled": -5.85}}}, "runs_below": "They are those on the slab with its adsorbate, and any that ran out of memory. The references' had like inputs, and are left out with their warnings. The first steps were stopped after six on purpose, which the DFT code can call a failure.", "run_times": ["relaxations with a learned potential, and not DFT (81 atoms): 53 s on one shared H100.", "search for poses with the learned potential PET-MAD-S 1.6.0 and D3 (81 atoms): 756 s on 16 vCPUs (AMD EPYC).", "r²SCAN+rVV10 first steps from several poses in the DFT code, 4 runs (81 atoms): 1,654 to 3,626 s each on 8 vCPUs (AMD EPYC, Intel Xeon).", "r²SCAN+rVV10 relaxation, 6 runs (81 atoms): 328 to 2,054 s each on 8 vCPUs (AMD EPYC, Intel Xeon).", "r²SCAN+rVV10 single point, 4 runs (81 atoms): 318 to 863 s each on 16 vCPUs (AMD EPYC, Intel Xeon).", "run in the DFT code that needed more memory, 3 runs: 95 to 581 s each on 8 vCPUs (AMD EPYC, Intel Xeon).", "rev-vdW-DF2 relaxation, 2 runs (81 atoms): 1,019 to 1,268 s each on 8 vCPUs (Intel Xeon).", "rev-vdW-DF2 single point, 2 runs (81 atoms): 87 to 122 s each on 16 vCPUs (AMD EPYC, Intel Xeon).", "vdW-DF2 relaxation, 2 runs (81 atoms): 416 to 528 s each on 16 vCPUs (AMD EPYC, Intel Xeon).", "vdW-DF2 single point, 2 runs (81 atoms): 103 to 164 s each on 16 vCPUs (Intel Xeon)."]}